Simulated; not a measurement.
{"formula": "Y4Rh3Ir", "space_group": "P4/mmm", "property": "relaxed structure and formation energy", "method": {"name": "r²SCAN", "program": "dft", "known_error": "On alloys and other crystals with few anions or none in our tests, it missed measured formation enthalpies by 0.05 eV per atom and volumes by 1.5% on average. Its competing phases and elements may have used one too. Put on one zero, their energies agreed within 0.13 meV per atom in nine of ten, but about one magnetic run in fifty ended in another state."}, "notes": ["A learned potential took the relaxation's first steps, and DFT finished it. No distortion of lower symmetry was looked for, except any that an order of spins or orbitals brings, so the crystal may be unstable against one.", "The values with spin–orbit coupling rest on a further run, with no atom moved. All the others leave it out.", "The hull is built from a list of measured and predicted phases of these elements, in the same method. Most of those were relaxed by a learned potential and then loosely by DFT, which in a few left the potential's cell as it was.", "In our tests the cohesive energies of 22 transition metals missed by 0.4 eV per atom on average, and a compound carries its elements' errors in proportion.", "The states at the Fermi level are averaged over about 0.1 eV.", "A label such as Rh1 counts that element's sites, in the structure's order.", "The formation energy is relative to hcp Y (ferromagnetic in r²SCAN, unlike the real metal; the moments lower that metal by about 40 meV per Y atom), fcc Rh and fcc Ir.", "Our list of phases has no other structure of this formula, so none was compared."], "structure": {"cell": {"a": 4.832, "c": 6.83}, "sites": [["Y", "4i", 0, 0.5, 0.2511], ["Rh", "1a", 0, 0, 0], ["Rh", "1b", 0, 0, 0.5], ["Rh", "1c", 0.5, 0.5, 0], ["Ir", "1d", 0.5, 0.5, 0.5]], "relaxed_in": "r²SCAN", "before_relaxation": {"source": "a calculated one from the Alexandria database", "space_group": "P4/mmm", "cell": {"a": 4.798, "c": 7.052}, "sites": [["Y", "4i", 0, 0.5, 0.2512], ["Rh", "1a", 0, 0, 0], ["Rh", "1b", 0, 0, 0.5], ["Rh", "1c", 0.5, 0.5, 0], ["Ir", "1d", 0.5, 0.5, 0.5]]}}, "values": {"formation_energy_eV_per_atom": -0.882, "energy_above_hull_meV_per_atom": 0, "cohesive_energy_eV_per_atom": 5.87, "band_gap_eV": 0.0, "states_at_fermi_level_per_eV_per_atom": 0.35, "unenhanced_sommerfeld_coefficient_mJ_per_K2_per_mol_of_atoms": 0.83, "density_g_per_cm3": 8.92, "volume_Å3_per_atom": 19.94, "magnetic_order": "none", "formation_energy_with_spin_orbit_eV_per_atom": -0.873, "band_gap_with_spin_orbit_eV": 0.0, "states_at_fermi_level_with_spin_orbit_per_eV_per_atom": 0.35, "dimensions_of_bonding": 3, "is_polar": false, "nearest_neighbours_Å": {"Y–Ir": 2.95, "Y–Rh": 2.95}, "neighbours": {"Y": "6 Rh (2 at 2.95 and 4 at 2.96 Å), 2 Ir at 2.95 Å and 6 Y (1 at 3.40, 4 at 3.42 and 1 at 3.43 Å)", "Rh1": "8 Y at 2.96 Å and 6 Rh at 3.42 Å", "Rh2": "8 Y at 2.95 Å, 2 Rh at 3.42 Å and 4 Ir at 3.42 Å", "Rh3": "8 Y at 2.96 Å, 2 Ir at 3.42 Å and 4 Rh at 3.42 Å", "Ir": "8 Y at 2.95 Å and 6 Rh at 3.42 Å"}, "lowest_mixture_of_other_formulas": [{"formula": "Y3Rh2Ir", "space_group": "P-3m1", "share_of_atoms": 0.5, "formation_energy_eV_per_atom": -0.886, "structure_is_from": "Alexandria"}, {"formula": "Y6Rh5Ir", "space_group": "Cmmm", "share_of_atoms": 0.5, "formation_energy_eV_per_atom": -0.878, "structure_is_from": "Alexandria"}], "energy_above_that_mixture_meV_per_atom": 0}, "notes_on_the_results": {"notes": ["The relaxed crystal is itself among the listed phases, one from Alexandria.", "Weak moments appear on a coarse mesh of k-points, but not on the finest."]}, "run_times": {"relaxation_and_ground_state": ["The learned potential PET-MAD, first guess at the structure, which DFT may not use (8 atoms): 14 s on 4 vCPUs (Intel Xeon).", "r²SCAN single point, 11 runs: from 9 s (8 atoms, 192 k-points, light settings) to 55 s (16 atoms, 100 k-points, spin-polarised, light settings) on 4 vCPUs (AMD EPYC), summing to 4.6 min.", "r²SCAN single point, 2 runs (16 atoms, spin-polarised, light settings): 17 s (128 k-points) and 22 s (96 k-points) on 16 vCPUs (AMD EPYC).", "r²SCAN relaxation, 2 runs (8 atoms, 256 k-points, spin-polarised, 3 steps): 13 to 18 s each on 16 vCPUs (AMD EPYC).", "r²SCAN single point (16 atoms, 5×5×5 k-mesh, spin-polarised, light settings): 2.4 min on 4 vCPUs (AMD EPYC).", "r²SCAN single point with band energies (8 atoms, 256 k-points, bands at 149 k-points): 19 s on 4 vCPUs (AMD EPYC).", "r²SCAN single point with density of states (8 atoms, 108 k-points, 864-point k-mesh for the density of states): 14 s on 4 vCPUs (AMD EPYC).", "r²SCAN+SOC single point with density of states (8 atoms, 108 k-points, 864-point k-mesh for the density of states): 13 s on 16 vCPUs (AMD EPYC).", "Together these used 53 vCPU-minutes."]}}